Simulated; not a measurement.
{"formula": "AlN", "space_group": "P6_3mc", "property": "point defect", "of": {"defect": "Gd on Al's site", "site": ["Al", "2a", 0, 0, 0]}, "method": {"name": "HSE06 supercell at one k-point, with the atoms held where r²SCAN left them after a search in PBEsol, and corrected for its size, with the 4f electrons of Gd held in the core, as many as Gd³⁺ has", "program": "VASP 6.6.1, with our DFT code for the band gap and the permittivities, and pydefect 0.10.1 for the correction", "known_error": "This sort of defect wasn't checked systematically, but donors' levels deeper than 0.1 eV were 0.3 eV from measured ones on average, and anion vacancies' 0.5 eV; any level at which the 4f shell of Gd gains or loses an electron is missing, and so is any charge that needs one; it binds localised holes less deeply than our study in r²SCAN, by up to 2 eV in the widest gaps."}, "notes": ["An electron that might trap itself beside it wasn't sought.", "The remaining notes are on the crystal's structure and ground state.", "A crystal with this formula and space group has been made, but this one began from another, predicted structure, and needn't have the same arrangement of atoms.", "The gap in r²SCAN is typically 20 to 30% too narrow, by our tests."], "caution": "Some of these results are doubtful; see the notes after them.", "structure": {"cell": {"a": 3.097, "c": 10.034}, "sites": [["Al", "2a", 0, 0, 0], ["Al", "2b", "1/3", "2/3", 0.2489], ["N", "2a", 0, 0, 0.3105], ["N", "2b", "1/3", "2/3", 0.0605]], "relaxed_in": "r²SCAN", "starting_structure": "a calculated one from the Open Quantum Materials Database"}, "values": {"stable_charges": null, "transition_levels": null}, "ground_state": {"method": "r²SCAN", "program": "our DFT code", "energy_above_hull_meV_per_atom": 13, "magnetic_order": "none"}, "notes_on_the_results": {"notes": ["Charges from +2 to −4 were calculated, in a supercell of 96 atoms whose images lie 10.0 Å apart. There, at one mean-value k-point, away from Γ, VASP relaxed 27 defect structures with PBEsol, and then, with r²SCAN, the best at each charge that the defect held. A relaxation stops, often at its first step in the second functional, once it is predicted to gain under 4 meV more in the first or 8 meV in the second, and that gain is counted. One that runs out of steps may have up to 50 meV left. The size correction (after Kumagai and Oba) uses a static permittivity of 7.9 to 8.5 by axis. Of two sites it is on the one that is lowest at a charge of 0, by 0.23 eV in PBEsol. Its other charges were started only there, and on another site its levels may differ.", "VASP then ran HSE06 on four of the defect's structures and on the perfect cell, with the atoms held. Those are the states that were stable in r²SCAN or might become so, and the hybrid hasn't tested any other charge. The valence-band top is the perfect cell's highest level, moved by r²SCAN's step from its k-point to the true top, and the gap of 5.3 eV is HSE06's by our DFT code.", "Its levels in HSE06 aren't settled, since the study in r²SCAN, with self-interaction taken out, traps a hole on it, and the hybrid binds it less than that study does, and by under 0.6 eV if at all, on a structure from that study.", "Counting from the valence-band top, the study from r²SCAN's energies, in the same gap, has (+1/0) at 0.65 eV. That study's energy at a charge of +1 isn't plain r²SCAN's, whose self-interaction tends to spread a carrier. The trapped hole's energy is taken from its orbital, as calculated in the same structure without that carrier.", "These further numbers aren't settled. By HSE06's own states, at +1, 0 and −1, (+1/0) lies 0.28 eV above the valence-band top.", "The remaining notes are on the crystal's structure and ground state.", "The crystal lies 13 meV per atom above another structure of this formula, a measured one (COD 9008860) in space group P6_3mc too but with its atoms arranged differently."]}, "run_times": {"this_property": ["Our DFT code, r²SCAN single point (8 atoms, 192 k-points): 7 s on 4 vCPUs (AMD EPYC).", "Our DFT code, HSE06 single point (8 atoms, 72 k-points): 8 s on 16 vCPUs (AMD EPYC).", "Our DFT code, r²SCAN single point with band energies (8 atoms, 300 k-points, bands at 4 k-points): 7 s on 4 vCPUs (AMD EPYC).", "Our DFT code, r²SCAN DFPT Γ-point phonons, permittivity and Born charges with their ground state (8 atoms, 192 k-points, further k-points of its own for the field's response): 11 s on 16 vCPUs (AMD EPYC).", "pydefect, finite-size charge corrections, 38 runs: 2 to 6 s each on 4 vCPUs (AMD EPYC), summing to 96 s.", "Its runs, timed or not, include those on the perfect crystal, and the semilocal search for the defect's structures."]}}